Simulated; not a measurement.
{"material": "Ta(110) on TiB(210) (FeB structure)", "family": "metal films on borides", "design": {"metal": "Ta(110)", "substrate": "TiB(210)"}, "interface": "Ta(110) on TiB(210) (FeB structure)", "metal_structure": "bcc", "model": "A clean film on a clean face, at 0 K. It is strained to a common cell with at least six of its atoms to a layer, and never to a smaller one or a multiple of that, even where the two lattices match, so it usually meets the face at many different sites. The work of adhesion is the work to part them, or twice the metal's surface energy if that is less. The contact angle follows from it by the Young–Dupré equation.", "method": "r²SCAN+rVV10 with PAW at 450 eV, in the DFT code. The learned potential PET-MAD searched for the face's reconstruction and the film's placing, and DFT relaxed the lowest that it found, with the ceramic's lower half held and the film's outer layers rigid. There is no dipole correction. Each material's crystal and surface energy, and an insulator's band edges, were calculated once beforehand, and aren't among this design's timed runs.", "check_against_measurements": {"summary": "The work of adhesion was compared with published wetting, mostly read at second hand (Samsonov 1973, Passerone 2006 and 2007, and others). Nearly all is of liquid drops, whose works were divided by 0.78, the median ratio of the liquids' measured tensions to the calculated surface energies. On 18 pairs, changes were 1.21 J/m² off, against 1.36 for predicting none. All 18 were calculated to wet fully, though 13 were measured at over 90°, perhaps on oxidised faces. Each value is then twice the metal's surface energy, whatever the substrate. With one disputed pair, Cu on TiB₂, the method is no better than predicting no change. The height is unchecked. Those pairs are all on TiB₂, ZrB₂ and HfB₂, so the other borides are unchecked, as are films of Sb, Bi and compounds.", "properties": {"work of adhesion": {"bar": "missed, with an error in a change of 1.21 J/m² where at most 0.45 was allowed, and 55% of signs right where 80% were needed", "least_change_taken_as_resolved": "1.3 J/m²"}}}, "work_of_adhesion_J_per_m2": 4.67, "work_to_part_J_per_m2": 4.67, "work_to_part_before_sides_relax_J_per_m2": 5.46, "work_to_part_by_PET_MAD_J_per_m2": 4.33, "given_back_as_sides_relax_J_per_m2": {"film": 0.58, "ceramic": 0.22}, "contact_angle_degrees": 51, "metal_surface_energy_J_per_m2": 2.86, "ceramic_surface_energy_mean_of_both_faces_J_per_m2": 3.15, "first_layer_above_highest_ceramic_atom_angstrom": 1.75, "first_layer_to_nearest_ceramic_atom": {"Ta–B": {"least_angstrom": 2.23, "mean_angstrom": 2.44, "film_atoms": 10, "film_atoms_near_the_least": 9, "near_means_within_angstrom": 0.35}, "Ta–Ti": {"least_angstrom": 2.55, "mean_angstrom": 2.79, "film_atoms": 10, "film_atoms_near_the_least": 8, "near_means_within_angstrom": 0.35}}, "in_the_top_angstrom_of_a_cell_of_the_bare_face": "4 B and 4 Ti", "area_angstrom2": 78.4, "film_principal_strains": [0.0454, -0.0237], "angle_as_laid_between_film_shortest_in_plane_bond_and_face_shortest_repeat_degrees": 37.1, "k_mesh": [6, 2, 1], "crystals": ["TiB is indexed in Pnma, with a = 6.091 Å, b = 3.044 Å, c = 4.550 Å, as DFT relaxed it. It started from the Crystallography Open Database's entry 9008946, which PET-MAD relaxed first."], "structure_relaxed_by_PET_MAD": {"cell_angstrom": [[0.0, 4.55, 0.0], [-17.225, 0.0, 0.0], [0.0, 0.0, 27.057]], "elements": ["B", "B", "B", "B", "Ti", "Ti", "Ti", "Ti", "Ti", "Ti", "Ti", "Ti", "B", "B", "B", "B", "B", "B", "B", "B", "Ti", "Ti", "Ti", "Ti", "Ti", "Ti", "Ti", "Ti", "B", "B", "B", "B", "B", "B", "B", "B", "Ti", "Ti", "Ti", "Ti", "Ti", "Ti", "Ti", "Ti", "B", "B", "B", "B", "B", "B", "B", "B", "Ti", "Ti", "Ti", "Ti", "Ti", "Ti", "Ti", "Ti", "B", "B", "B", "B", "Ta", "Ta", "Ta", "Ta", "Ta", "Ta", "Ta", "Ta", "Ta", "Ta", "Ta", "Ta", "Ta", "Ta", "Ta", "Ta", "Ta", "Ta", "Ta", "Ta", "Ta", "Ta", "Ta", "Ta", "Ta", "Ta", "Ta", "Ta", "Ta", "Ta", "Ta", "Ta", "Ta", "Ta", "Ta", "Ta", "Ta", "Ta", "Ta", "Ta"], "positions_angstrom": [[-2.519, 1.784, 5.5], [-11.131, 1.784, 5.5], [-6.825, 0.492, 5.5], [-15.437, 0.492, 5.5], [-4.529, 0.57, 5.612], [-13.141, 0.57, 5.612], [-0.222, 1.705, 5.612], [-8.835, 1.705, 5.612], [-1.956, 3.985, 6.034], [-10.568, 3.985, 6.034], [-6.262, 2.84, 6.034], [-14.874, 2.84, 6.034], [-3.867, 2.705, 6.2], [-12.479, 2.705, 6.2], [-8.173, 4.12, 6.2], [-16.785, 4.12, 6.2], [-4.717, 1.826, 7.527], [-13.329, 1.826, 7.527], [-0.411, 0.449, 7.527], [-9.023, 0.449, 7.527], [-6.681, 0.561, 7.739], [-15.293, 0.561, 7.739], [-2.375, 1.714, 7.739], [-10.987, 1.714, 7.739], [-4.078, 3.993, 8.168], [-12.69, 3.993, 8.168], [-8.384, 2.832, 8.168], [-16.996, 2.832, 8.168], [-1.742, 4.096, 8.35], [-10.354, 4.096, 8.35], [-6.048, 2.729, 8.35], [-14.66, 2.729, 8.35], [-6.842, 1.841, 9.678], [-15.485, 1.799, 9.71], [-2.554, 0.483, 9.67], [-11.16, 0.421, 9.744], [-0.224, 0.552, 9.876], [-8.813, 0.553, 9.877], [-4.508, 1.779, 9.85], [-13.147, 1.65, 9.917], [-6.2, 4.046, 10.288], [-14.842, 3.93, 10.384], [-1.934, 2.865, 10.282], [-10.495, 2.802, 10.385], [-3.876, 4.177, 10.482], [-12.48, 4.033, 10.569], [-8.155, 2.723, 10.504], [-16.828, 2.71, 10.51], [-4.686, 0.613, 11.801], [-13.347, 0.311, 12.018], [-0.498, 1.818, 11.846], [-8.908, 1.763, 11.883], [-2.428, 0.609, 12.015], [-10.906, 0.441, 12.154], [-6.59, 1.836, 12.006], [-15.421, 1.638, 12.044], [-8.281, 3.977, 12.381], [-17.16, 4.003, 12.364], [-4.118, 2.995, 12.392], [-12.682, 2.625, 12.373], [-1.812, 2.788, 12.529], [-10.186, 2.64, 12.772], [-5.958, 4.291, 12.54], [-14.69, 3.89, 12.818], [-2.504, 3.7, 14.559], [-4.537, 5.683, 14.274], [-6.344, 3.557, 14.601], [-8.257, 6.15, 14.311], [-9.779, 3.994, 14.738], [-11.365, 6.391, 14.729], [-12.985, 4.213, 14.542], [-14.572, 6.404, 14.595], [-16.198, 4.007, 14.733], [-0.725, 6.162, 14.31], [-0.97, 3.892, 16.868], [-2.705, 6.098, 16.756], [-4.447, 3.777, 16.818], [-6.184, 6.049, 16.778], [-7.919, 3.861, 16.923], [-9.609, 6.198, 16.927], [-11.374, 3.977, 16.978], [-13.081, 6.268, 16.96], [-14.733, 3.986, 16.959], [-16.471, 6.22, 16.886], [-2.723, 3.9, 19.226], [-4.445, 6.175, 19.226], [-6.168, 3.9, 19.226], [-7.89, 6.175, 19.226], [-9.613, 3.9, 19.226], [-11.335, 6.175, 19.226], [-13.058, 3.9, 19.226], [-14.78, 6.175, 19.226], [-16.503, 3.9, 19.226], [-1.0, 6.175, 19.226], [-1.0, 3.9, 21.557], [-2.723, 6.175, 21.557], [-4.445, 3.9, 21.557], [-6.168, 6.175, 21.557], [-7.89, 3.9, 21.557], [-9.613, 6.175, 21.557], [-11.335, 3.9, 21.557], [-13.058, 6.175, 21.557], [-14.78, 3.9, 21.557], [-16.503, 6.175, 21.557]]}, "structure_relaxed_by_DFT": {"cell_angstrom": [[0.0, 4.55, 0.0], [-17.225, 0.0, 0.0], [0.0, 0.0, 27.057]], "elements": ["B", "B", "B", "B", "Ti", "Ti", "Ti", "Ti", "Ti", "Ti", "Ti", "Ti", "B", "B", "B", "B", "B", "B", "B", "B", "Ti", "Ti", "Ti", "Ti", "Ti", "Ti", "Ti", "Ti", "B", "B", "B", "B", "B", "B", "B", "B", "Ti", "Ti", "Ti", "Ti", "Ti", "Ti", "Ti", "Ti", "B", "B", "B", "B", "B", "B", "B", "B", "Ti", "Ti", "Ti", "Ti", "Ti", "Ti", "Ti", "Ti", "B", "B", "B", "B", "Ta", "Ta", "Ta", "Ta", "Ta", "Ta", "Ta", "Ta", "Ta", "Ta", "Ta", "Ta", "Ta", "Ta", "Ta", "Ta", "Ta", "Ta", "Ta", "Ta", "Ta", "Ta", "Ta", "Ta", "Ta", "Ta", "Ta", "Ta", "Ta", "Ta", "Ta", "Ta", "Ta", "Ta", "Ta", "Ta", "Ta", "Ta", "Ta", "Ta"], "positions_angstrom": [[-2.519, 1.784, 5.5], [-11.131, 1.784, 5.5], [-6.825, 0.492, 5.5], [-15.437, 0.492, 5.5], [-4.529, 0.57, 5.612], [-13.141, 0.57, 5.612], [-0.222, 1.705, 5.612], [-8.835, 1.705, 5.612], [-1.956, 3.985, 6.034], [-10.568, 3.985, 6.034], [-6.262, 2.84, 6.034], [-14.874, 2.84, 6.034], [-3.867, 2.705, 6.2], [-12.479, 2.705, 6.2], [-8.173, 4.12, 6.2], [-16.785, 4.12, 6.2], [-4.717, 1.826, 7.527], [-13.329, 1.826, 7.527], [-0.411, 0.449, 7.527], [-9.023, 0.449, 7.527], [-6.681, 0.561, 7.739], [-15.293, 0.561, 7.739], [-2.375, 1.714, 7.739], [-10.987, 1.714, 7.739], [-4.078, 3.993, 8.168], [-12.69, 3.993, 8.168], [-8.384, 2.832, 8.168], [-16.996, 2.832, 8.168], [-1.742, 4.096, 8.35], [-10.354, 4.096, 8.35], [-6.048, 2.729, 8.35], [-14.66, 2.729, 8.35], [-6.854, 1.838, 9.678], [-15.494, 1.798, 9.703], [-2.567, 0.474, 9.671], [-11.17, 0.424, 9.726], [-0.243, 0.548, 9.876], [-8.836, 0.555, 9.876], [-4.528, 1.766, 9.85], [-13.165, 1.651, 9.913], [-6.216, 4.038, 10.297], [-14.858, 3.942, 10.398], [-1.945, 2.848, 10.284], [-10.514, 2.8, 10.378], [-3.893, 4.174, 10.488], [-12.493, 4.033, 10.557], [-8.17, 2.717, 10.494], [-16.834, 2.7, 10.508], [-4.689, 0.581, 11.813], [-13.35, 0.33, 11.981], [-0.502, 1.825, 11.838], [-8.931, 1.766, 11.871], [-2.418, 0.608, 12.002], [-10.928, 0.464, 12.127], [-6.625, 1.801, 12.005], [-15.404, 1.63, 12.049], [-8.301, 3.978, 12.382], [-17.14, 3.993, 12.378], [-4.119, 2.954, 12.404], [-12.69, 2.656, 12.389], [-1.821, 2.803, 12.514], [-10.203, 2.648, 12.76], [-5.98, 4.245, 12.529], [-14.71, 3.904, 12.778], [-2.516, 3.713, 14.559], [-4.579, 5.625, 14.292], [-6.384, 3.514, 14.596], [-8.369, 6.18, 14.255], [-9.852, 4.038, 14.71], [-11.409, 6.449, 14.72], [-13.068, 4.326, 14.524], [-14.66, 6.542, 14.607], [-16.254, 4.121, 14.761], [-0.774, 6.185, 14.305], [-1.038, 3.973, 16.881], [-2.772, 6.127, 16.771], [-4.504, 3.803, 16.832], [-6.238, 6.098, 16.791], [-7.965, 3.928, 16.913], [-9.657, 6.279, 16.905], [-11.421, 4.068, 16.964], [-13.137, 6.344, 16.933], [-14.799, 4.068, 16.947], [-16.563, 6.311, 16.867], [-2.78, 3.953, 19.173], [-4.502, 6.228, 19.173], [-6.225, 3.953, 19.173], [-7.947, 6.228, 19.173], [-9.67, 3.953, 19.173], [-11.392, 6.228, 19.173], [-13.115, 3.953, 19.173], [-14.837, 6.228, 19.173], [-16.56, 3.953, 19.173], [-1.058, 6.228, 19.173], [-1.058, 3.953, 21.503], [-2.78, 6.228, 21.503], [-4.502, 3.953, 21.503], [-6.225, 6.228, 21.503], [-7.947, 3.953, 21.503], [-9.67, 6.228, 21.503], [-11.392, 3.953, 21.503], [-13.115, 6.228, 21.503], [-14.837, 3.953, 21.503], [-16.56, 6.228, 21.503]]}, "notes_on_the_results": {"warnings": ["The ceramic's top, from which the height is taken, is at its highest B, and 0.23 Å above the bare face's. Of the atoms in its outer 1 Å, 3 of 8 B have risen by 0.13 to 0.23 Å and 1 of 8 Ti has risen by 0.11 Å. The rest have kept their heights within 0.1 Å."]}, "run_times": ["search of a film's placings with PET-MAD (104 atoms): 66 s on 16 vCPUs (AMD EPYC).", "r²SCAN+rVV10 relaxation of a slab, 5 runs (40 to 104 atoms): 30 to 303 s each on 16 vCPUs (AMD EPYC)."]}